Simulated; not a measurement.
{"formula": "RbH2PO3", "space_group": "P2_1/c", "property": "point defect", "of": {"defect": "F on O's site", "site": ["O", "4e", 0.4497, 0.5149, 0.847]}, "method": {"name": "DD-RSH-CAM supercell at one k-point, with the atoms held where r²SCAN left them after a search in PBEsol, and corrected for its size", "program": "VASP 6.6.1, with our DFT code for the band gap and the permittivities, and pydefect 0.10.1 for the correction", "known_error": "Seventeen donors' levels were 0.19 eV from measured ones on average, but the six deeper than 0.1 eV were 0.4 off and the worst 1.7."}, "notes": ["A charge more negative than −1 would be unusual for this defect, and isn't counted. Its last electrons may be trapped on the host's atoms beside it.", "Only the nearest neighbours are listed, so longer bonds may be left out.", "In our tests on nine oxides of Zn, Cd or main-group metals, DD-RSH-CAM's gap was always wider than the measured one, by 0.7 eV on average. So this gap may be too wide, and levels may lie nearer one edge or both than is given.", "The remaining notes are on the crystal's structure and ground state.", "The gap in r²SCAN is typically 20 to 30% too narrow, by our tests."], "caution": "Some of these results are doubtful; see the notes after them.", "structure": {"cell": {"a": 7.547, "b": 8.695, "c": 12.535, "beta": 102.59}, "sites": [["Rb", "4e", 0.0531, 0.0192, 0.2305], ["Rb", "4e", 0.3992, 0.2408, 0.4875], ["H", "4e", 0.1945, 0.5906, 0.0187], ["H", "4e", 0.2676, 0.5916, 0.5487], ["H", "4e", 0.2357, 0.1505, 0.6931], ["H", "4e", 0.3704, 0.6384, 0.2444], ["P", "4e", 0.0719, 0.715, 0.0027], ["P", "4e", 0.4738, 0.5022, 0.2529], ["O", "4e", -0.0008, 0.7368, 0.1036], ["O", "4e", 0.062, 0.1891, 0.604], ["O", "4e", 0.1943, 0.6436, 0.4815], ["O", "4e", 0.3297, 0.1291, 0.7612], ["O", "4e", 0.395, 0.0052, 0.1374], ["O", "4e", 0.4497, 0.5149, 0.847]], "relaxed_in": "r²SCAN", "starting_structure": "a measured one from the Crystallography Open Database"}, "values": {"host_band_gap_eV": 11.2, "stable_charges": [1, -1], "further_charges_may_be_stable": true, "transition_levels": [{"charges": "+1/-1", "above_valence_band_eV": 7.21, "below_conduction_band_eV": 3.99}]}, "ground_state": {"method": "r²SCAN", "program": "our DFT code", "energy_above_hull_meV_per_atom": 4, "magnetic_order": "none"}, "notes_on_the_results": {"notes": ["Charges from +1 to −3 were calculated, in a supercell of 112 atoms whose images lie 11.5 Å apart. There, at one mean-value k-point, away from Γ, VASP relaxed 21 defect structures with PBEsol, and then, with r²SCAN, the best at each charge that the defect held. A relaxation stops, often at its first step in the second functional, once it is predicted to gain under 4 meV more in the first or 8 meV in the second, and that gain is counted. One that runs out of steps may have up to 50 meV left. The size correction (after Kumagai and Oba) uses a static permittivity of 4.7 to 5.6 by axis. Of three sites it is on the one that is lowest at a charge of +1, by 0.17 and 0.17 eV in PBEsol. Its other charges were started only there, and on another site its levels may differ. Of the six sites that O has, only three were calculated.", "VASP then ran DD-RSH-CAM on five of the defect's structures and on the perfect cell, with the atoms held. Those are the states that were stable in r²SCAN or might become so, and the hybrid hasn't tested any other charge. The valence-band top is the perfect cell's highest level, moved by r²SCAN's step from its k-point to the true top, and the gap of 11.2 eV is DD-RSH-CAM's by our DFT code. DD-RSH-CAM's share of exact exchange falls from 100% at short range to 44% at long range, which is the inverse of the crystal's electronic permittivity, and is half way between at 0.4 Å.", "The study in r²SCAN has these doubts. At a charge of −3, but for the move of the conduction-band bottom to HSE06's, electrons are bound hardly more deeply than in the perfect crystal, if at all, and may lie on the host. So that charge isn't counted. Whether a charge more negative than −1 is stable isn't known, since that turns on an energy that this method can't give. The hybrid ran only on its structures, so a level beside a charge of −3 isn't settled here either.", "As the Fermi level rises through the gap, the defect's charge seems to go from +1 to −1, then −3. (+1/−1) lies 7.21 eV above the valence-band top and 3.99 eV below the conduction-band bottom. It takes more than one electron at once (negative U), and there the charge 0 lies 0.68 eV higher. (−1/−3) isn't settled, and came out 9.07 eV above the valence-band top and 2.13 eV below the conduction-band bottom. It takes more than one electron at once (negative U), and there the charge −2 lies 0.74 eV higher.", "Counting from the valence-band top, the study from r²SCAN's energies, in HSE06's gap of 8.1 eV, has (+1/−1) at 4.84 eV; (−1/−3) at 6.72 eV. That puts (+1/−1) 3.26 eV and (−1/−3) 1.38 eV below HSE06's conduction-band bottom. Not all of that study's levels are settled.", "At a charge of +1, it has 1 P at 1.60 Å, where O had 1 P at 1.50 Å, and one H atom has moved 0.8 Å away from the defect's site. At a charge of −1, it has 2 H at 2.10 to 2.56 Å, 3 Rb at 2.58 to 2.73 Å and 1 P at 2.67 Å, where O had 1 P at 1.50 Å, 1 H at 2.37 Å and 1 Rb at 2.90 Å, and lies 1.3 Å off the site, and one H atom has moved 1.0 Å towards the defect's site. At a charge of −3, it has 2 H at 1.99 to 2.15 Å and 3 Rb at 2.64 to 2.68 Å, where O had 1 P at 1.50 Å (of which 1 P is now 3.40 Å away), and lies 1.4 Å off the site, and one O atom has moved 2.8 Å off its site.", "At a charge of −3, DD-RSH-CAM leaves a force of 2.1 eV/Å, net of any in the perfect cell, on an atom, so that state might gain up to some tenths of an eV by relaxing."]}, "run_times": {"this_property": ["Our DFT code, r²SCAN DFPT permittivity and Born charges with their ground state (56 atoms, 12 k-points, further k-points of its own for the field's response): 80 s on 16 vCPUs (Intel Xeon).", "Our DFT code, RPA@r²SCAN dielectric matrix at one q-point with its ground state (56 atoms, 1 k-point, 3,349 empty bands, 100 eV screening cutoff): 6.5 min on 16 vCPUs (Intel Xeon).", "Our DFT code, DD-RSH-CAM single point (56 atoms, 12 k-points): 6.9 min on 32 vCPUs (Intel Xeon).", "Our DFT code, DD-RSH-CAM's screened stand-in single point with band energies (56 atoms, 12 k-points, bands at 2 k-points): 8.2 min on 32 vCPUs (Intel Xeon).", "Our DFT code, r²SCAN single point (56 atoms, 12 k-points): 10 s on 16 vCPUs (AMD EPYC).", "Our DFT code, HSE06 single point with band energies (56 atoms, 12 k-points, bands at 2 k-points): 3.8 min on 32 vCPUs (AMD EPYC).", "Our DFT code, r²SCAN single point with band energies (56 atoms, 24 k-points, bands at 4 k-points): 12 s on 16 vCPUs (AMD EPYC).", "Our DFT code, r²SCAN DFPT Γ-point phonons, permittivity and Born charges with their ground state (56 atoms, 12 k-points, further k-points of its own for the field's response): 2.8 min on 16 vCPUs (AMD EPYC).", "pydefect, finite-size charge corrections, 27 runs: 2 to 4 s each on 4 vCPUs, summing to 77 s.", "Its runs, timed or not, include those on the perfect crystal, and the semilocal search for the defect's structures."]}}